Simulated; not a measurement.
{"formula": "C2H8I2N4S2", "space_group": "C2/c", "property": "band gap", "method": {"name": "HSE06, without phonons or spin–orbit coupling, but for the values that name the coupling", "program": "dft", "known_error": ""}, "notes": ["The change that spin–orbit coupling makes to the gap is from HSE06 made self-consistent with it.", "Coordinates of k are in the reciprocal axes of the conventional cell."], "caution": "The crystal's structure or ground state is in some doubt; see the notes after the results.", "structure": {"cell": {"a": 21.736, "b": 5.201, "c": 9.669, "beta": 113.52}, "sites": [["C", "8f", 0.129, 0.0688, 0.6439], ["H", "8f", 0.053, -0.0281, 0.9359], ["H", "8f", 0.059, 0.2134, 0.0665], ["H", "8f", 0.1193, 0.3867, 0.5148], ["H", "8f", 0.1872, 0.39, 0.69], ["N", "8f", 0.0775, 0.051, 0.0397], ["N", "8f", 0.1471, 0.2982, 0.614], ["S", "8f", 0.1713, 0.0938, 0.3107], ["I", "4c", 0.25, 0.25, 0], ["I", "4e", 0, 0.463, 0.25]], "relaxed_in": "r²SCAN+rVV10", "starting_structure": "a measured one from the Crystallography Open Database"}, "values": {"band_gap_eV": 3.17, "gap_type": "indirect", "valence_top_at": "Γ", "conduction_bottom_at": "zone-boundary point k = (1, 0, 0)", "least_direct_gap_eV": 3.24, "least_direct_gap_at": "zone-boundary point k = (1, 0, 0)", "band_gap_with_spin_orbit_eV": 3.03, "least_direct_gap_with_spin_orbit_eV": 3.06}, "ground_state": {"method": "r²SCAN+rVV10", "program": "dft", "energy_above_hull_meV_per_atom": 88, "band_gap_eV": 2.47, "band_gap_with_spin_orbit_eV": 2.39, "magnetic_order": "none"}, "notes_on_the_results": {"notes": ["The remaining notes are on the crystal's structure and ground state.", "Learned potentials relaxed some other structures of this formula and put them higher, and DFT didn't calculate them, so one may still be lower."]}, "run_times": {"this_property": ["HSE06 single point with band energies (36 atoms, 30 k-points, bands at 4 k-points): 36 s on 32 vCPUs (Intel Xeon).", "HSE06 single point with band energies (36 atoms, 10 k-points, bands at 1 k-point): 16 s on 16 vCPUs (Intel Xeon).", "HSE06+SOC single point with band energies (36 atoms, 10 k-points, bands at 1 k-point): 1.9 min on 32 vCPUs (Intel Xeon).", "Together these used 84 vCPU-minutes."]}}